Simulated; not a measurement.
{"formula": "BaPt2Sb2", "space_group": "C2/m", "property": "relaxed structure and formation energy", "method": {"name": "r²SCAN", "program": "our DFT code", "known_error": "On compounds other than oxides and halides in our tests, it missed measured formation enthalpies by 0.06 eV per atom and volumes by 1.6% on average. Its competing phases and elements may have used one too. Put on one zero, their energies agreed within 0.13 meV per atom in nine of ten, but about one magnetic run in fifty ended in another state."}, "notes": ["A learned potential took the relaxation's first steps, and DFT finished it. No distortion of lower symmetry was looked for, except any that an order of spins or orbitals brings, so the crystal may be unstable against one.", "The values with spin–orbit coupling rest on a further run, with no atom moved. All the others leave it out. In our tests on six compounds, our DFT code and VASP differed by 0.01 eV per atom on average in the coupling's effect on the formation energy.", "The hull is built from a list of measured and predicted phases of these elements, in the same method. Most of those were relaxed by a learned potential and then loosely by DFT, which in a few left the potential's cell as it was.", "In our tests the cohesive energies of 22 transition metals missed by 0.4 eV per atom on average, and a compound carries its elements' errors in proportion.", "The states at the Fermi level are averaged over about 0.1 eV.", "A label such as Pt1 counts that element's sites, in the structure's order.", "The formation energy is relative to bcc Ba, fcc Pt and rhombohedral Sb."], "structure": {"cell": {"a": 6.792, "b": 6.809, "c": 10.544, "beta": 91.49}, "sites": [["Ba", "4i", 0.2452, 0, 0.2459], ["Pt", "4g", 0, 0.2126, 0], ["Pt", "4i", 0.2532, 0, 0.6198], ["Sb", "4h", 0, 0.2502, 0.5], ["Sb", "4i", 0.2769, 0, 0.8805]], "relaxed_in": "r²SCAN", "before_relaxation": {"source": "a calculated one from the Open Quantum Materials Database", "space_group": "C2/m", "cell": {"a": 6.785, "b": 6.834, "c": 10.59, "beta": 91.29}, "sites": [["Ba", "4i", 0.2453, 0, 0.2469], ["Pt", "4g", 0, 0.2179, 0], ["Pt", "4i", 0.2528, 0, 0.6212], ["Sb", "4h", 0, 0.2498, 0.5], ["Sb", "4i", 0.273, 0, 0.8789]]}}, "values": {"formation_energy_eV_per_atom": -0.898, "energy_above_hull_meV_per_atom": 0, "cohesive_energy_eV_per_atom": 4.6, "band_gap_eV": 0.0, "states_at_fermi_level_per_eV_per_atom": 0.5, "unenhanced_sommerfeld_coefficient_mJ_per_K2_per_mol_of_atoms": 1.17, "density_g_per_cm3": 10.51, "volume_Å3_per_atom": 24.37, "magnetic_order": "none", "formation_energy_with_spin_orbit_eV_per_atom": -0.869, "band_gap_with_spin_orbit_eV": 0.0, "states_at_fermi_level_with_spin_orbit_per_eV_per_atom": 0.49, "dimensions_of_bonding": 3, "is_polar": false, "nearest_neighbours_Å": {"Pt–Sb": 2.71, "Ba–Pt": 3.37}, "neighbours": {"Ba": "8 Pt at 3.37 to 3.71 Å and 9 Sb at 3.54 to 3.86 Å", "Pt1": "4 Sb (2 at 2.71 and 2 at 2.76 Å), 1 Pt at 2.90 Å and 4 Ba (2 at 3.37 and 2 at 3.71 Å) [2 more Pt at 3.43 Å]", "Pt2": "5 Sb (2 at 2.71, 2 at 2.72 and 1 at 2.75 Å) and 4 Ba (1 at 3.66, 2 at 3.69 and 1 at 3.70 Å)", "Sb1": "4 Pt (2 at 2.71 and 2 at 2.72 Å), 4 Sb (3 at 3.40 and 1 at 3.41 Å) and 4 Ba (2 at 3.58 and 2 at 3.62 Å)", "Sb2": "5 Pt (2 at 2.71, 1 at 2.75 and 2 at 2.76 Å) and 5 Ba at 3.54 to 3.86 Å"}, "lowest_mixture_of_other_formulas": [{"formula": "BaPt4Sb6", "space_group": "C2/c", "share_of_atoms": 0.478, "formation_energy_eV_per_atom": -0.727, "structure_is_by_analogy": true}, {"formula": "BaPtSb", "space_group": "P-6m2", "share_of_atoms": 0.417, "formation_energy_eV_per_atom": -1.094, "structure_is_from": "the Materials Project"}, {"formula": "BaPt5", "space_group": "P6/mmm", "share_of_atoms": 0.104, "formation_energy_eV_per_atom": -0.566, "structure_is_from": "the Materials Project"}], "energy_above_that_mixture_meV_per_atom": -35}, "measured": ["Measured: Sommerfeld coefficient 1.72 mJ/(K²·mol of atoms) (monoclinic variant of CaBe2Ge2 type, polycrystal).", "Measured: band gap 0 eV (monoclinic variant of CaBe2Ge2 type, a metal, no gap)."], "notes_on_the_results": {"notes": ["Another structure of this formula, one built by analogy with a form of BaPd₂Sb₂, in space group P4/nmm, lies 9 meV per atom above the crystal.", "The relaxed crystal is itself among the listed phases, one from our own calculations.", "No lower state came from starting with parallel spins."]}, "run_times": {"relaxation_and_ground_state": ["Our DFT code, r²SCAN single point, 2 runs (10 atoms): 12 s (135 k-points, light settings) and 15 s (48 k-points, spin-polarised) on 4 vCPUs (AMD EPYC).", "Our DFT code, r²SCAN single point, 3 runs (10 atoms): from 10 s to 16 s (both of those: 135 k-points, spin-polarised, light settings) on 16 vCPUs (AMD EPYC), summing to 39 s.", "Our DFT code, r²SCAN relaxation (10 atoms, 180 k-points, 5 steps): 11 s on 16 vCPUs (AMD EPYC).", "Our DFT code, r²SCAN single point with band energies (10 atoms, 192 k-points, bands at 287 k-points): 20 s on 16 vCPUs (AMD EPYC).", "Our DFT code, r²SCAN single point with density of states (10 atoms, 72 k-points, 576-point k-mesh for the density of states): 14 s on 16 vCPUs (AMD EPYC).", "Our DFT code, r²SCAN+SOC single point with density of states (10 atoms, 72 k-points, 576-point k-mesh for the density of states): 37 s on 16 vCPUs (AMD EPYC).", "Together these used 34 vCPU-minutes."]}}